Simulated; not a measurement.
{"formula": "Ta3Zn4", "space_group": "I4/mmm", "property": "orbital make-up of the electronic states", "method": {"name": "r²SCAN, with Löwdin's projections of the states", "program": "our DFT code", "known_error": "In our tests on 61 crystals, our DFT code and VASP agreed within 0.05 eV on a centre and 1 point on a share nine times in ten, but another choice of orbitals often changes a share by 10 to 60% of itself, and typically moves a centre by 0.1 eV, or by 0.3 for an early metal's d and 0.7 for a metal's p."}, "notes": ["Our DFT code projects the states on free atoms' orbitals, made orthogonal by Löwdin's method, and our own script averages over energy, so counts and shares are approximate.", "A shell's centre is the mean energy of the middle 80% of its filled states, over all its element's atoms, and its marks are the means around their 10% and 90% points. Its count includes its share of the bonds, so a formally empty shell has one too.", "In our tests against measurement (in arXiv:1505.05245 and arXiv:2007.11150), r²SCAN put the d states of Zn and Cd 1.6 to 3.2 eV too high.", "Energies are from the Fermi level, and states are counted down to −17 eV. A shell may have gaps between its marks, so its centre is a mean and needn't be a level. Weight in a distant band can pull a mark far out, and the centre too.", "Densities of states are of both spins, and are converged to about 5%, except beside narrow peaks and in dips. Those at the Fermi level are averaged over about 0.1 eV, so beside a steep edge they take in its tail.", "The rest of the states lies in shells that aren't named, such as most elements' outer s, or in no orbital, as between the atoms. Most metals' empty p shells aren't projected on, so their neighbours' counts and shares take in part of that weight.", "These states are calculated without spin–orbit coupling, which would split Ta 5d."], "values": {"filled_shells": {"Ta 5d": {"electrons_per_atom": 4.4, "centre_eV": -2.2, "lower_mark_eV": -5.0, "upper_mark_eV": -0.5}, "Zn 3d": {"electrons_per_atom": 9.9, "centre_eV": -7.83, "lower_mark_eV": -8.4, "upper_mark_eV": -7.3}}, "states_at_the_fermi_level_per_eV_per_atom": 0.39, "mean_states_per_eV_per_atom_in_ranges_from_the_fermi_level": {"−1.5 to 0 eV": 0.57, "−0.3 to 0 eV": 0.41, "0 to 0.3 eV": 0.4, "0 to 1.5 eV": 0.37}, "shares_at_the_fermi_level_percent": {"Ta 5d": 77, "Zn 3d": 1, "the rest": 22}, "states_at_the_fermi_level_per_eV_per_atom_of_its_element": {"Ta 5d": 0.69, "Zn 3d": 0.009}}, "structure": {"cell": {"a": 2.82, "c": 27.36}, "sites": [["Ta", "2a", 0, 0, 0], ["Ta", "4e", 0, 0, 0.2933], ["Zn", "4e", 0, 0, 0.1344], ["Zn", "4e", 0, 0, 0.4277]], "relaxed_in": "r²SCAN", "starting_structure": "a calculated one from the Alexandria database"}, "ground_state": {"method": "r²SCAN", "program": "our DFT code", "energy_above_hull_meV_per_atom": 119, "magnetic_order": "none"}, "notes_on_the_results": {"notes": ["Within 1.5 eV of the Fermi level the density of states, per eV and atom and averaged over about 0.1 eV, is highest (0.78) at −1.40 eV. Within 1.5 eV of the Fermi level it is lowest (0.23) at +0.80 eV."]}, "run_times": {"this_property": ["Our DFT code, r²SCAN single point with density of states (7 atoms, 13×13×13 k-mesh, 23×23×23 k-mesh for the density of states): 57 s on 16 vCPUs (Intel Xeon)."]}}